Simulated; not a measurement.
{"formula": "HoVO4", "space_group": "I4_1/a", "property": "lattice thermal conductivity", "of": {"temperature_K": 300}, "method": {"name": "the phonons' Boltzmann equation with three-phonon, four-phonon and isotope scattering, and wave-like tunnelling between branches, on forces from r²SCAN", "program": "Our DFT code, phono3py 4.13 and FourPhonon 1.3, with our own scripts for the force constants", "known_error": "In our test of r²SCAN near 300 K on 44 crystals that are bonded in three dimensions, it lay typically 13% above single crystals' measured values and 50% above polycrystals', and one in ten was off by a factor of 2."}, "notes": ["The crystal is taken as perfectly ordered, and any mixing of its elements on one kind of site, as in a solid solution, would usually lower the conductivity, and greatly if their masses differ widely.", "The conductivity is a mean over directions, for the perfect lattice as it is at 0 K, whether or not that survives to this temperature.", "The force constants were fitted to the forces in 118 randomly displaced supercells, with Born charges found by perturbation theory in our DFT code with r²SCAN.", "The strongest bonds set the cubic forces' share, which says little of a loosely held atom.", "The carriers' medians are weighted by the heat that each mode carries, and that of the free path needn't be the product of the other two. These medians follow whichever modes still carry the heat, so more scattering can raise them.", "Branches are counted from the lowest at each wavevector.", "The phonons' mesh has 810 wavevectors, and a listed mode's share of the heat is that of all its equivalent wavevectors together. The modes nearest Γ also stand for the longer waves that the mesh misses, so their shares, and those of the lowest frequencies, depend on the mesh.", "Tunnelling between branches is in the conductivity, and is left out of the shares of the heat and of the medians.", "The 4f levels of Ho, which scatter phonons and hold heat in a real crystal, are left out.", "Wavevectors q are in the reciprocal axes of the conventional cell.", "Our tests of these vibrations against measurement had no crystal with a partly filled 4f shell in the core.", "The remaining notes are on the crystal's structure and ground state.", "A real form can lie above another if it is made at high pressure or temperature. DFT can also misrank two forms, as r²SCAN puts rutile above anatase, and hcp Co above bcc.", "Ho is calculated as trivalent, with its 4f electrons held in the core, so their moment and levels are left out. Its PAW file is pslibrary's, regenerated with an added f projector that was set by agreement with VASP.", "The gap in r²SCAN is usually too narrow, but the 4f levels that are left out, above all Pr's and Tb's, can really lie inside a wide gap, and make the real one narrower still."], "values": {"conductivity_W_per_m_K": 6.7, "conductivity_by_axis_W_per_m_K": {"a": 7.1, "b": 7.1, "c": 5.8}, "isotopically_pure_conductivity_W_per_m_K": 6.7, "conductivity_in_100_nm_grains_W_per_m_K": 4.5, "conductivity_by_axis_within_one_100_nm_grain_W_per_m_K": {"a": 4.8, "b": 4.8, "c": 4.0}, "frequency_below_which_heat_is_carried_in_100_nm_grains_cm-1": {"50%": 83, "90%": 296}, "percent_of_heat_by_the_lowest_three_branches_in_100_nm_grains": 64, "lattice_thermal_diffusivity_mm2_per_s": 2.5, "isochoric_heat_capacity_MJ_per_m3_K": 2.64, "heat_carriers": {"median_free_path_nm": 34, "median_speed_km_per_s": 3.0, "median_lifetime_ps": 9.5, "percent_of_heat_capacity_that_carries_half_the_heat": 0.94}, "frequency_below_which_heat_is_carried_cm-1": {"50%": 65, "90%": 237}, "percent_of_heat_by_frequency_cm-1": {"0 to 50": 38, "50 to 100": 35, "100 to 150": 10, "150 to 200": 4, "200 to 250": 4, "250 to 300": 3, "300 to 350": 2, "over 350": 5}, "percent_of_heat_by_branch": {"1": 28, "2": 26, "3": 22, "4": 2, "5": 3, "6": 3, "7 to 36": 17}, "modes_that_carry_the_most_heat": [{"branch": 3, "at": "q = (1/9, 0, 0)", "equivalent_wavevectors": 4, "frequency_cm-1": 47, "speed_km_per_s": 6.3, "lifetime_ps": 30, "percent_of_heat": 5.6}, {"branch": 2, "at": "q = (1/9, 0, 0)", "equivalent_wavevectors": 4, "frequency_cm-1": 24, "speed_km_per_s": 4.1, "lifetime_ps": 58, "percent_of_heat": 4.6}, {"branch": 3, "at": "q = (1/9, 0, 1/5)", "equivalent_wavevectors": 8, "frequency_cm-1": 57, "speed_km_per_s": 5.8, "lifetime_ps": 13, "percent_of_heat": 3.2}, {"branch": 1, "at": "q = (1/9, 0, 1/5)", "equivalent_wavevectors": 8, "frequency_cm-1": 29, "speed_km_per_s": 3.0, "lifetime_ps": 47, "percent_of_heat": 3.2}, {"branch": 1, "at": "q = (1/9, 1/9, 0)", "equivalent_wavevectors": 4, "frequency_cm-1": 32, "speed_km_per_s": 3.8, "lifetime_ps": 54, "percent_of_heat": 3.0}, {"branch": 2, "at": "q = (1/9, 0, 1/5)", "equivalent_wavevectors": 8, "frequency_cm-1": 32, "speed_km_per_s": 3.4, "lifetime_ps": 33, "percent_of_heat": 2.9}, {"branch": 3, "at": "q = (0, 0, 1/5)", "equivalent_wavevectors": 2, "frequency_cm-1": 35, "speed_km_per_s": 5.8, "lifetime_ps": 50, "percent_of_heat": 2.9}, {"branch": 1, "at": "q = (1/9, 1/9, 1/5)", "equivalent_wavevectors": 8, "frequency_cm-1": 35, "speed_km_per_s": 2.9, "lifetime_ps": 34, "percent_of_heat": 2.0}], "heat_capacity_weighted_anharmonic_linewidth_percent_of_frequency": 1.7, "cubic_forces_at_classical_thermal_displacements_percent_of_harmonic": 14, "four_phonon_percent_of_heat_carrying_phonons_scattering": 3, "tunnelling_percent_of_conductivity": 5}, "structure": {"origin_choice": 2, "cell": {"a": 5.004, "c": 11.116}, "sites": [["Ho", "4a", 0, 0.25, 0.125], ["V", "4b", 0, 0.25, 0.625], ["O", "16f", 0.1465, 0.0045, 0.2942]], "relaxed_in": "r²SCAN", "starting_structure": "a calculated one from the Materials Project"}, "ground_state": {"method": "r²SCAN", "program": "our DFT code", "energy_above_hull_meV_per_atom": 22, "magnetic_order_without_4f_moments": "none"}, "notes_on_the_results": {"notes": ["The conductivity would be 3% higher without four-phonon scattering, and unchanged in the relaxation-time approximation.", "Our own correction for the longest sound waves, which phono3py's mesh samples poorly, gives 13% of the conductivity.", "The grains' walls are taken to scatter every phonon. The conductivity in grains includes 0.34 W/(m K) of tunnelling, which was calculated again with the walls' scattering added to the modes' widths. The values by axis within one grain include tunnelling.", "Tunnelling isn't calculated again for the mean values without four-phonon scattering and with one isotope of each element, but is held at 0.34 W/(m K).", "By the fitted force constants, the lowest optical mode at Γ is 117 cm⁻¹, moving the atoms mostly perpendicular to c, with 95% of its kinetic energy on Ho; and the lowest mode of the waves that double the cell, at the zone-boundary point q = (0, 0, 1), is 76 cm⁻¹, moving the atoms mostly perpendicular to c, with 73% of its kinetic energy on Ho, 14% on V and 14% on O. A mode can be low because its atoms are heavy, so these shares needn't show which atom is held most loosely.", "A separate calculation of its harmonic spectrum, by frozen waves, found no imaginary mode at its own wavevectors.", "The remaining notes are on the crystal's structure and ground state.", "The crystal lies 22 meV per atom above another structure of this formula, a measured one (COD 1526061) in space group I4_1/amd."]}, "run_times": {"this_property": ["Drawing of randomly displaced supercells: 2 s on 4 vCPUs (Intel Xeon).", "Our DFT code, r²SCAN single point, 24 runs (60 atoms): from 8 s to 36 s (both of those: 2×2×2 k-mesh) on 16 vCPUs (Intel Xeon), summing to 5.1 min.", "Our DFT code, r²SCAN single point, 98 runs: from 10 s (36 atoms, 6 k-points) to 28 s (60 atoms, 6 k-points) on 4 vCPUs (Intel Xeon), summing to 27 min.", "Our DFT code, r²SCAN DFPT permittivity and Born charges with their ground state (12 atoms, 75 k-points): 3.5 min on 4 vCPUs (Intel Xeon Platinum 8488C).", "phono3py and FourPhonon, phonon Boltzmann transport with three-phonon scattering and randomly sampled four-phonon processes, after a fit of force constants to given forces (12 atoms, 810 three-phonon q-points): 2.5 min on 16 vCPUs (AMD EPYC).", "Together these used 4.1 vCPU-hours."]}}